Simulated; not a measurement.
{"formula": "Cs2TcI6", "space_group": "Fm-3m", "property": "relaxed structure and formation energy", "method": {"name": "r²SCAN+rVV10", "program": "our DFT code"}, "notes": ["A learned potential took the relaxation's first steps, and DFT finished it. No distortion of lower symmetry was looked for, except any that an order of spins or orbitals brings, so the crystal may be unstable against one.", "The values with spin–orbit coupling rest on a further run, with no atom moved and the spins started along c. All the others leave it out. In our tests on six compounds, our DFT code and VASP differed by 0.01 eV per atom on average in the coupling's effect on the formation energy.", "The hull is built from a list of measured and predicted phases of these elements, in the same method. Most of those were relaxed by a learned potential and then loosely by DFT, which in a few left the potential's cell as it was.", "In our tests the cohesive energies of 22 transition metals missed by 0.4 eV per atom on average, and a compound carries its elements' errors in proportion.", "The density takes Tc's mass number as 98.", "The formation energy is relative to bcc Cs, hcp Tc and solid I₂.", "The relaxed crystal is itself among the listed phases, one from the Materials Project.", "Technetium has no stable isotope, so this crystal is radioactive.", "Its gap is called direct or indirect in the zone of the magnetic cell, which is twice as large as the crystal's primitive cell and folds its bands.", "Without a U, the gap in r²SCAN+rVV10 of a compound with moments on an open d shell can be several times too narrow.", "With spin–orbit coupling a gap in r²SCAN+rVV10 is usually too narrow, so it needn't be nearer the real one than the gap without.", "r²SCAN+rVV10 can choose the wrong magnetic order, or give one to a crystal that really has none."], "caution": "Some of these results are doubtful; see the notes after them.", "values": {"formation_energy_eV_per_atom": -1.001, "energy_above_hull_meV_per_atom": 0, "cohesive_energy_eV_per_atom": 2.88, "band_gap_eV": 1.1, "gap_is_direct": true, "least_direct_gap_eV": 1.1, "density_g_per_cm3": 5.06, "volume_Å3_per_atom": 41.05, "magnetic_order": "antiferromagnetic", "kind_of_order_is_decided_in_this_method": true, "net_moment_μB_per_formula_unit": 0.0, "formation_energy_with_spin_orbit_eV_per_atom": -0.989, "band_gap_with_spin_orbit_eV": 0.97, "dimensions_of_bonding": 3, "is_polar": false, "nearest_neighbours_Å": {"Tc–I": 2.75, "Cs–I": 4.03}, "neighbours": {"Cs": "12 I at 4.03 Å [CsI₁₂ cuboctahedron]", "Tc": "6 I at 2.75 Å [TcI₆ octahedron]", "I": "1 Tc at 2.75 Å and 4 Cs at 4.03 Å"}, "lowest_mixture_of_other_formulas": [{"formula": "TcI4", "space_group": "Pbca", "share_of_atoms": 0.556, "formation_energy_eV_per_atom": -0.215, "structure_is_by_analogy": true}, {"formula": "CsI", "space_group": "Pm-3m", "share_of_atoms": 0.444, "formation_energy_eV_per_atom": -1.802, "structure_is_from": "the Materials Project"}], "energy_above_that_mixture_meV_per_atom": -80}, "structure": {"cell": {"a": 11.39}, "sites": [["Cs", "8c", 0.25, 0.25, 0.25], ["Tc", "4a", 0, 0, 0], ["I", "24e", 0.241, 0, 0]], "relaxed_in": "r²SCAN+rVV10", "before_relaxation": {"source": "a calculated one from the Materials Project", "space_group": "Fm-3m", "cell": {"a": 11.653}, "sites": [["Cs", "8c", 0.25, 0.25, 0.25], ["Tc", "4a", 0, 0, 0], ["I", "24e", 0.2361, 0, 0]]}}, "notes_on_the_results": {"notes": ["No other structure of this formula was found to lie lower.", "Its band edges weren't searched for again with spin–orbit coupling, so its gap with that may be too wide."], "on_the_method": {"known_error": "On compounds with a large volume per atom in our tests, it missed measured formation enthalpies by 0.06 eV per atom and volumes by 1.7% on average. Its competing phases and elements may have used any of our builds. Put on one zero, their energies agreed within 0.13 meV per atom in nine of ten, but about one magnetic run in fifty ended in another state."}}, "run_times": {"relaxation_and_ground_state": ["Our DFT code, r²SCAN+rVV10 single point, 6 runs: from 6 s (9 atoms, 3×3×3 k-mesh, light settings) to 30 s (18 atoms, 16 k-points, spin-polarised, light settings) on 4 vCPUs (Intel Xeon), summing to 86 s.", "Our DFT code, r²SCAN+rVV10 relaxation, 3 runs (9 atoms, spin-polarised): from 12 s (5×5×5 k-mesh, 2 steps) to 24 s (3×3×3 k-mesh, 6 steps) on 4 vCPUs, summing to 56 s.", "Our DFT code, r²SCAN+rVV10 relaxation (18 atoms, 64 k-points, spin-polarised, 4 steps): 61 s on 16 vCPUs (Intel Xeon).", "Our DFT code, r²SCAN+rVV10 single point with band energies, 3 runs (18 atoms, spin-polarised): from 12 s (8 k-points, bands at 8 k-points) to 20 s (64 k-points, bands at 6 k-points) on 16 vCPUs, summing to 51 s.", "Our DFT code, r²SCAN+rVV10+SOC single point with band energies (18 atoms, 8 k-points, bands at 8 k-points): 46 s on 16 vCPUs (Intel Xeon).", "Together these used 52 vCPU-minutes."]}}